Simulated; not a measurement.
{"formula": "NaW2O2F9", "space_group": "P2/c", "property": "Bader charges", "method": {"name": "r²SCAN+rVV10, with Bader's analysis of the density", "program": "our DFT code", "known_error": "In our tests on over 100 crystals, our DFT code's and VASP's mean charges of an element differed by 0.01 e in the median, and by about 0.3 e at most, in perchlorates, where our DFT code's match a calculation with all the electrons."}, "notes": ["Sites are numbered by element in the order of the structure's list, and are given only where an element's atoms differ by 0.05 e or more.", "A Bader charge is not an oxidation state: in a salt it's usually smaller, and in an alloy it also counts how the atoms share the space.", "Our own script averages the atoms' charges, and gives any maximum of the density on a bond between two like atoms of a non-metal or metalloid to those atoms.", "The values leave out spin–orbit coupling.", "The remaining notes are on the crystal's structure and ground state.", "In a wide-gap oxide of Ti, V, Nb, Ta, Mo or W, the gap in r²SCAN+rVV10 is typically 0 to 15% below the measured edge of absorption, by our tests."], "values": {"mean_charges_e": {"Na": 0.92, "W": 3.3, "O": -0.79, "F": -0.66}, "charges_of_unlike_sites_e": {"F1": -0.79, "F2": -0.67, "F3": -0.65, "F4": -0.65, "F5": -0.61}, "mean_basin_volumes_Å3": {"Na": 8.2, "W": 8.8, "O": 16.6, "F": 15.9}}, "structure": {"cell": {"a": 8.063, "b": 6.48, "c": 8.656, "beta": 114.62}, "sites": [["Na", "2e", 0, 0.1899, 0.25], ["W", "4g", 0.2683, 0.2662, 0.9378], ["O", "4g", 0.4784, 0.3212, 0.0845], ["F", "2e", 0, 0.8224, 0.25], ["F", "4g", 0.149, 0.2253, 0.0826], ["F", "4g", 0.1632, 0.4709, 0.3967], ["F", "4g", 0.2848, 0.0218, 0.4345], ["F", "4g", 0.3088, 0.2843, 0.7433]], "relaxed_in": "r²SCAN+rVV10", "starting_structure": "a calculated one from the Open Quantum Materials Database"}, "ground_state": {"method": "r²SCAN+rVV10", "program": "our DFT code", "energy_above_hull_meV_per_atom": 0, "magnetic_order": "none"}, "run_times": {"this_property": ["Our DFT code, r²SCAN+rVV10 single point with Bader charges (28 atoms, 100 k-points): 26 s on 16 vCPUs (Intel Xeon)."]}}